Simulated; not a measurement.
{"formula": "MgZn2Se3", "space_group": "Cc", "property": "point defect", "of": {"defect": "Se on Zn's site", "site": ["Zn", "4a", 0.0019, 0.4172, 0.0005]}, "method": {"name": "HSE06 supercell at one k-point, with the atoms held where r²SCAN left them after a search in PBEsol, and corrected for its size", "program": "VASP 6.6.1, with our DFT code for the band gap and the permittivities, and pydefect 0.10.1 for the correction"}, "notes": ["Only the nearest neighbours are listed, so longer bonds may be left out.", "The remaining notes are on the crystal's structure and ground state.", "The gap in r²SCAN is typically 20 to 30% too narrow, by our tests."], "caution": "Some of these results are doubtful; see the notes after them.", "values": {"host_band_gap_eV": 2.78, "stable_charges": [2, 1, 0, -1, -2], "transition_levels": [{"charges": "+2/+1", "above_valence_band_eV": 0.31, "below_conduction_band_eV": 2.47}, {"charges": "+1/0", "above_valence_band_eV": 0.64, "below_conduction_band_eV": 2.14}, {"charges": "0/-1", "above_valence_band_eV": 1.95, "below_conduction_band_eV": 0.83}, {"charges": "-1/-2", "above_valence_band_eV": 1.99, "below_conduction_band_eV": 0.8}]}, "structure": {"cell": {"a": 7.051, "b": 12.238, "c": 7.042, "beta": 109.34}, "sites": [["Mg", "4a", 0, 0.0856, 0], ["Zn", "4a", 0.0007, 0.2527, 0.5005], ["Zn", "4a", 0.0019, 0.4172, 0.0005], ["Se", "4a", 0.37, 0.411, 0.1162], ["Se", "4a", 0.3714, 0.2432, 0.629], ["Se", "4a", 0.3861, 0.0824, 0.1296]], "relaxed_in": "r²SCAN", "starting_structure": "a calculated one from the Alexandria database"}, "ground_state": {"method": "r²SCAN", "program": "our DFT code", "energy_above_hull_meV_per_atom": 13, "magnetic_order": "none"}, "notes_on_the_results": {"notes": ["Charges from +4 to −2 were calculated, in a supercell of 48 atoms whose images lie 10.8 Å apart. There, at one mean-value k-point, away from Γ, VASP relaxed 30 defect structures with PBEsol, and then, with r²SCAN, the best at each charge that the defect held. A relaxation stops, often at its first step in the second functional, once it is predicted to gain under 4 meV more in the first or 8 meV in the second, and that gain is counted. One that runs out of steps may have up to 50 meV left. The size correction (after Kumagai and Oba) uses a static permittivity of 8.4 to 8.5 by axis. Of two sites it is on the one that is lowest at a charge of +4, by 0.02 eV in PBEsol. Its other charges were started only there, and on another site its levels may differ.", "VASP then ran HSE06 on five of the defect's structures and on the perfect cell, with the atoms held. Those are the states that were stable in r²SCAN or might become so, and the hybrid hasn't tested any other charge. The valence-band top is the perfect cell's highest level, moved by r²SCAN's step from its k-point to the true top, and the gap of 2.8 eV is HSE06's by our DFT code.", "As the Fermi level rises through the gap, the defect's charge goes from +2 to +1, then 0, then −1, then −2. (+2/+1) lies 0.31 eV above the valence-band top and 2.47 eV below the conduction-band bottom. (+1/0) lies 0.64 eV above the valence-band top and 2.14 eV below the conduction-band bottom. (0/−1) lies 1.95 eV above the valence-band top and 0.83 eV below the conduction-band bottom. (−1/−2) lies 1.99 eV above the valence-band top and 0.80 eV below the conduction-band bottom.", "Counting from the valence-band top, the study from r²SCAN's energies, in the same gap, has (+2/+1) at 0.32 eV; (+1/0) at 0.70 eV; (0/−1) at 1.89 eV; (−1/−2) at 1.99 eV.", "At a charge of +2, it has 4 Se at 2.57 to 2.63 Å, where Zn had 4 Se at 2.46 Å. At a charge of +1, with one unpaired electron and 86% of the atoms' spin on two Se, it has 4 Se at 2.54 to 2.98 Å, where Zn had 4 Se at 2.46 Å, and lies 0.5 Å off the site. At a charge of 0, it has 3 Se at 2.52 to 2.66 Å, where Zn had 4 Se at 2.46 Å (of which 1 Se is now 3.41 Å away), and lies 0.9 Å off the site. At a charge of −1, with one unpaired electron and 56% of the atoms' spin on one Se, it has 3 Se at 2.44 to 2.98 Å and 1 Mg at 2.85 Å, where Zn had 4 Se at 2.46 Å (of which 1 Se is now 3.48 Å away), and lies 1.2 Å off the site, and one Se atom has moved 0.7 Å away from the defect's site. At a charge of −2, it has 2 Se at 2.45 to 2.85 Å and 2 Mg at 2.63 Å, where Zn had 4 Se at 2.46 Å (of which 2 Se are now 3.53 to 3.57 Å away), and lies 1.6 Å off the site, and one Se atom has moved 1.2 Å away from the defect's site.", "The charge −1 is stable by only 0.02 eV, which is within this method's error, so it may not be stable at all. HSE06 often makes so wide a gap too narrow, by a few tenths of an eV or, in the widest, by over 2 eV, so levels may lie further from one edge or both than is given, and one just inside the true gap may be missed."], "on_the_method": {"known_error": "This sort of defect wasn't checked systematically, but donors' levels deeper than 0.1 eV were 0.3 eV from measured ones on average, and anion vacancies' 0.5 eV."}}, "run_times": {"this_property": ["Our DFT code, r²SCAN single point (12 atoms, 36 k-points): 13 s on 4 vCPUs (AMD EPYC).", "Our DFT code, HSE06 single point (12 atoms, 36 k-points): 69 s on 16 vCPUs (AMD EPYC).", "Our DFT code, r²SCAN single point with band energies (12 atoms, 4×4×4 k-mesh, bands at 4 k-points): 18 s on 4 vCPUs (AMD EPYC).", "Our DFT code, r²SCAN DFPT Γ-point phonons, permittivity and Born charges with their ground state (12 atoms, 60 k-points, 5×5×5 k-mesh for the density and further k-points of its own for the field's response): 1.8 min on 16 vCPUs (AMD EPYC).", "pydefect, finite-size charge corrections, 32 runs: 2 to 4 s each on 4 vCPUs (AMD EPYC), summing to 82 s.", "Its runs, timed or not, include those on the perfect crystal, and the semilocal search for the defect's structures."]}}